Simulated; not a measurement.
{"formula": "Ba3Fe2HfO9", "space_group": "P-3m1", "property": "magnetic ground state among collinear orders", "method": {"name": "r²SCAN+U (U = 2.5 eV on Fe)", "program": "dft", "known_error": "On oxides and halides with a U in our tests, it told rightly whether a magnet has a net moment or is an antiferromagnet in 158 of 184, missed measured ordered moments by 0.3 μB on average, and gave an order to 10 of 11 that really have none. Its competing phases and elements may have used any of our builds. Put on one zero, their energies agreed within 0.13 meV per atom in nine of ten, but about one magnetic run in fifty ended in another state."}, "notes": ["The moments are spins alone, and a site's is that within a sphere whose radius is about 0.4 of its atom's shortest bond.", "A label such as O1 counts that element's sites, in the structure's order.", "The values with spin–orbit coupling rest on a further run, with no atom moved and the spins started along c. All the others leave it out.", "The polarisation is averaged over about 0.1 eV."], "caution": "Some of these results are doubtful; see the notes after them.", "structure": {"cell": {"a": 5.7, "c": 6.978}, "sites": [["Ba", "1a", 0, 0, 0], ["Ba", "2d", "1/3", "2/3", 0.3255], ["Fe", "2d", "1/3", "2/3", 0.8343], ["Hf", "1b", 0, 0, 0.5], ["O", "3e", 0.5, 0, 0], ["O", "6i", 0.1711, 0.8289, 0.673]], "relaxed_in": "r²SCAN+U (U = 2.5 eV on Fe)", "starting_structure": "a calculated one from the Alexandria database"}, "values": {"magnetic_order": "ferromagnetic", "kind_of_order_is_decided_in_this_method": true, "net_moment_μB_per_formula_unit": 8.0, "magnetisation_T": 0.47, "site_moments_μB": {"Fe": 3.58, "O1": -0.05, "O2": 0.05}, "spin_polarisation_at_fermi_level_percent": 81, "whole_band_gap_of_the_insulating_spin_eV": 1.75, "with_spin_orbit": {"sizes_of_spin_moments_μB": {"Fe": 3.58}, "net_spin_moment_μB_per_formula_unit": 8.0}, "without_it_on_the_same_k_points": {"sizes_of_spin_moments_μB": {"Fe": 3.58}, "net_spin_moment_μB_per_formula_unit": 8.0}, "list_of_orders": [{"order": "parallel spins", "energy_meV_per_magnetic_atom": 0}, {"order": "spins opposed in none of the Fe–Fe pairs at 4.02 Å and 1/3 at 5.70 Å", "energy_meV_per_magnetic_atom": 22}, {"order": "spins opposed in 1/6 of the Fe–Fe pairs at 4.02 Å and 1/3 at 5.70 Å", "energy_meV_per_magnetic_atom": 57}, {"order": "spins opposed in 1/3 of the Fe–Fe pairs at 4.02 Å and 2/3 at 5.70 Å", "energy_meV_per_magnetic_atom": 71}, {"order": "spins opposed in all of the Fe–Fe pairs at 4.02 Å and none at 5.70 Å", "energy_meV_per_magnetic_atom": 298}]}, "ground_state": {"method": "r²SCAN+U", "program": "dft", "energy_above_hull_meV_per_atom": 46}, "notes_on_the_results": {"notes": ["By their coarse meshes of k-points, the list's energies can be several meV off.", "The pairs that O bridges at over 140° are Fe–O–Fe at 4.02 Å (180°).", "This is the lowest state found from ten collinear starts. The list's distances and energies, per Fe, are from rougher runs with fewer k-points, on the structure relaxed from parallel spins. With the two compared states relaxed and with the full k-points, the best other state lies 22 meV per Fe higher. The list leaves out further states, from +105 up.", "The Fe ions lie on a symmetry axis and, by a rough count from the net moment, may have their d level partly filled, and no run started from a Jahn–Teller distortion that alternates from ion to ion. So r²SCAN+U could have missed a gap that needs such a distortion, or an order of the orbitals or charges.", "The electrons with a U may settle in several states, and this is the lowest that a search found in this cell.", "It is a half-metal, with its gap in the minority spin. The polarisation's average reaches an edge of that gap, so the polarisation isn't a half-metal's 100% in the other spin, and the crystal may only be near one.", "The crystal comes out as a metal with its U, which suits insulators: a U favours moments, and an order of charges or orbitals that would open a gap can be missed."]}}